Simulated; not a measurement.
{"formula": "Ta4NiGa", "space_group": "I422", "property": "electric field gradients and quadrupole couplings", "method": {"name": "r²SCAN", "program": "our DFT code", "known_error": "In our tests on 74 crystals, 83 quadrupole couplings of various elements lay typically 10% from the measured ones, and within 25% four times in five, though small ones can be far off."}, "notes": ["The gradients are for atoms at rest. Vzz is the tensor's principal value of largest size. A coupling is the size of eQVzz/h, for the isotope's tabulated quadrupole moment Q (Stone, IAEA, INDC(NDS)-0833, 2021).", "Spin–orbit coupling is left out, which can move the gradients at and beside Ta. In our tests it moved some heavy elements' by next to nothing, and Bi's in Bi₂Se₃ by over half.", "The gradient at Ni is less sure than the known error says. In our repeats of gradients over 0.3 × 10²¹ V/m² that passed our other checks, our DFT code's and VASP's sizes differed by over a quarter at 17 of 48 sites of Ni and 12 of 44 of Ir, against 4% of all others."], "caution": "Some of these results are doubtful; see the notes after them.", "structure": {"cell": {"a": 6.235, "c": 4.98}, "sites": [["Ta", "8j", 0.1568, 0.6568, 0.25], ["Ni", "2a", 0, 0, 0], ["Ga", "2b", 0, 0, 0.5]], "relaxed_in": "r²SCAN", "starting_structure": "a calculated one from the Open Quantum Materials Database"}, "values": {"sites": {"Ta": {"Vzz_1e21_V_per_m2": -8.44, "asymmetry": 0.59, "isotope": "181Ta", "quadrupole_coupling_size_MHz": 647, "highest_NQR_line_MHz": 134}, "Ni": {"Vzz_1e21_V_per_m2": 2.95, "asymmetry": 0.0, "isotope": "61Ni", "quadrupole_coupling_size_MHz": 11.6, "highest_NQR_line_MHz": 5.78}, "Ga": {"Vzz_1e21_V_per_m2": 3.1, "asymmetry": 0.0, "Vzz_axis": "along c (towards a neighbouring Ni)", "isotope": "69Ga", "quadrupole_coupling_size_MHz": 12.8, "highest_NQR_line_MHz": 6.4}}}, "ground_state": {"method": "r²SCAN", "program": "our DFT code", "energy_above_hull_meV_per_atom": 35, "magnetic_order": "none"}, "notes_on_the_results": {"notes": ["By Löwdin's projections, Ga's p orbital along the axis of Vzz holds 0.94 electrons, and the two across it 0.98 each on average. These counts move charge from anions to cations, so they compare only between sites with like neighbours, and to about 0.03 electron. In our tests an imbalance of under 0.2 electron followed the gradient poorly.", "At Ta and Ni, a coarser mesh of k-points may change the gradient by up to a quarter, or by 0.04 × 10²¹ V/m² where it is small.", "The remaining notes are on the crystal's structure and ground state.", "The crystal lies 35 meV per atom above another structure of this formula, one from Alexandria in space group P4/mcc."]}, "run_times": {"this_property": ["Our DFT code, r²SCAN single point with electric field gradients (6 atoms, 17×17×17 k-mesh): 27 s on 16 vCPUs (Intel Xeon).", "Our DFT code, r²SCAN single point with electric field gradients (6 atoms, 13×13×13 k-mesh): 67 s on 4 vCPUs (Intel Xeon).", "Our DFT code, r²SCAN single point (6 atoms, 10×10×10 k-mesh): 45 s on 4 vCPUs (Intel Xeon).", "Together these used 15 vCPU-minutes."]}}